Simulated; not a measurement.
{"material": "amorphous Al₈₃Hf₁₇ oxynitride with 28% N", "family": "amorphous high-κ oxides", "design": {"base": "Al", "second": "Hf", "second_percent": 17, "third": null, "third_percent": 0, "fourth": null, "fourth_percent": 0, "nitrogen": 28}, "nominal_atomic_percent": {"Al": 34.72, "Hf": 7.11, "N": 16.29, "O": 41.88}, "method": "The learned potential PET-MAD-S 1.6 cooled 6 melts of about 98 atoms (starting temperature 3600 to 4000 K) at 80 to 89 K/ps, with its pressure corrected to DFT's, to 45% of their starting temperature, and then to 300 K in a few ps. r²SCAN+rVV10 then relaxed each glass's atoms and volume at 0 K. Springs kept the hot anions from pairing. So fast a quench leaves more disorder than a real glass has, and the composition may really crystallise or unmix. VASP then calculated the cells in r²SCAN+rVV10 at one k-point, without spin. A cell counts as relaxed if no force is over 0.15 eV/Å. A learned potential proposes how the ions follow a strain or a field, and directions in which it slides are pinned. That can leave one cell's modulus a fifth too high. The moduli are Voigt's averages, an upper bound. Neighbours are counted within 1.32 times the cation's usual distance to its three nearest anions, and their means are over the cations. The mean bond length averages each kind of bond's median. The formation energy is from the elements' crystals and molecules, whose runs had their own cutoff and k-meshes, with no correction. The electrons' responses are plain r²SCAN's. The spectrum is of independent electrons on a finer mesh, with the empty bands raised by HSE06's shift. Tauc's line is fitted where α is 30,000 to 200,000 per cm, and no gap is given where it ends well below the cells' lowest transitions. The index is at 633 nm, from ε∞ in a finite field, with that spectrum's dispersion.", "check_against_measurements": {"summary": "Against measurements on dense films and bulk glasses of oxides and oxynitrides, this method's mean error, and its root-mean-square error in a change, were: density 1% low and 5% (45 cases); Young's modulus 18% low and 21% (29 cases); index 1% high and 3% (34 cases); dielectric constant κ 3% low and 37% (76 cases); Tauc gap 13% low and 23% (31 cases, and 1 with no value). Over amorphous materials of all sorts, they were 1% high and 2% for 50 bond lengths, and 1% high and 13% for 53 coordination numbers. No formation energy or thermal conductivity was compared.", "properties": {"density": {"bar": "met", "least_change_taken_as_resolved": "12%"}, "Young's modulus": {"bar": "missed, with an error in a change of 21% (23% among films), against a bar of 11% and 64% for predicting no change", "least_change_taken_as_resolved": "26%"}, "refractive index": {"bar": "missed, with an error in a change of 4.1% among films, against a bar of 3.5% and 19% for predicting no change", "least_change_taken_as_resolved": "7%"}, "dielectric constant κ": {"bar": "missed, with an error in a change of 37% (45% among films), against a bar of 15% and 90% for predicting no change", "least_change_taken_as_resolved": "57%"}, "Tauc gap": {"bar": "missed, with an error in a change of 23%, against a bar of 9% and 39% for predicting no change", "least_change_taken_as_resolved": "26%"}, "mean bond length": {"bar": "missed, with an error in a change of 2.7% among films, against a bar of 2% and 22% for predicting no change", "least_change_taken_as_resolved": "4%"}, "mean coordination number": {"bar": "missed, with an error in a change of 13% (15% among films), against a bar of 10% and 69% for predicting no change", "least_change_taken_as_resolved": "17%"}}}, "density_g_per_cm3": {"mean": 4.616, "standard_error": 0.029, "cells": 6}, "youngs_modulus_gpa": {"mean": 181.501, "standard_error": 2.677, "cells": 6}, "refractive_index": {"mean": 1.908, "standard_error": 0.008, "cells": 4}, "static_dielectric_constant": {"mean": 11.359, "standard_error": 0.407, "cells": 4}, "tauc_gap_ev": {"mean": 4.449, "standard_error": 0.095, "cells": 4}, "mean_coordination": {"mean": 4.659, "standard_error": 0.019, "cells": 6}, "mean_bond_length_angstrom": {"mean": 1.9, "standard_error": 0.001, "cells": 6}, "formation_energy_ev_per_atom": {"mean": -2.723, "standard_error": 0.004, "cells": 6}, "reuss_lower_bound_on_youngs_modulus_gpa": 171.158, "neighbours": {"Al": {"N": {"number": 1.436, "median_distance_angstrom": 1.882}, "O": {"number": 2.995, "median_distance_angstrom": 1.821}}, "Hf": {"N": {"number": 2.0, "median_distance_angstrom": 2.15}, "O": {"number": 3.762, "median_distance_angstrom": 2.104}}, "N": {"Al": {"number": 3.052, "median_distance_angstrom": 1.882}, "Hf": {"number": 0.875, "median_distance_angstrom": 2.15}}, "O": {"Al": {"number": 2.484, "median_distance_angstrom": 1.821}, "Hf": {"number": 0.642, "median_distance_angstrom": 2.104}}}, "spectrum": {"note": "Near and below the gap it includes the defect states that so fast a quench leaves.", "photon_energy_ev": [3.4, 3.9, 4.4, 4.9, 5.4, 5.9, 6.4, 6.9, 7.4], "epsilon_2": [0.004, 0.007, 0.025, 0.08, 0.459, 0.905, 1.411, 2.132, 2.493]}, "notes_on_the_results": {"remarks": ["HSE06's highest filled and lowest empty levels at Γ, which may be a defect's, lie 4.54, 3.30, 4.24, 4.52 eV apart in the cells. It puts the six levels on each side of the gap 0.97 eV further apart, on average, than r²SCAN does.", "Tauc's line is fitted to the cells' mean r²SCAN spectrum of independent electrons, raised by that much, where α is 30,000 to 200,000 cm⁻¹. α first reaches 10,000 cm⁻¹ at 4.95 eV and 100,000 cm⁻¹ at 5.75 eV.", "The cells' own indices are 1.924, 1.916, 1.900, 1.891, and those cells' mean density is 4.601 g/cm³."]}, "run_times": ["melt and quench on the learned potential PET-MAD-S 1.6 (with VASP's single points, to correct its pressure), 6 runs (98 atoms): 2,762 to 4,802 s each on 4 vCPUs (AMD EPYC, Intel Xeon).", "r²SCAN+rVV10 relaxation in VASP, 6 runs (98 atoms): 204 to 632 s each on 16 vCPUs (AMD EPYC, Intel Xeon).", "r²SCAN response to a field in VASP, 4 runs (98 atoms): 927 to 2,098 s each on 16 vCPUs (AMD EPYC).", "r²SCAN+rVV10 force constants in VASP, 4 runs (98 atoms): 449 to 868 s each on 16 vCPUs (AMD EPYC).", "r²SCAN+rVV10 elastic constants in VASP, 6 runs (98 atoms): 672 to 856 s each on 16 vCPUs (AMD EPYC, Intel Xeon).", "HSE06 levels in VASP, 4 runs (98 atoms): 122 to 303 s each on 16 vCPUs (AMD EPYC, Intel Xeon).", "r²SCAN optical spectrum in VASP, 4 runs (98 atoms): 429 to 841 s each on 16 vCPUs (AMD EPYC)."]}